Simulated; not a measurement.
{"formula": "Y7Te2", "space_group": "Pnma", "property": "electric field gradients and quadrupole couplings", "method": {"name": "r²SCAN+rVV10", "program": "dft", "known_error": "In our tests on 74 crystals, none a known magnet or with a U, 83 quadrupole couplings lay typically 10% from the measured ones, but small ones can be far off, and in four salts with nearly degenerate d orbitals Fe's Mössbauer splittings were mostly 1.6 to 3 times too large."}, "notes": ["The gradients are for atoms at rest. Vzz is the tensor's principal value of largest size. A site's number counts its element's sites in the structure's order.", "Spin–orbit coupling is left out, which can move the gradients at and beside Te. In our tests it moved some heavy elements' by next to nothing, and Bi's in Bi₂Se₃ by over half.", "The remaining notes are on the crystal's structure and ground state.", "r²SCAN+rVV10 can give a metal moments that are too large, or that the real one lacks, and can choose the wrong order."], "caution": "Some of these results are doubtful; see the notes after them.", "structure": {"cell": {"a": 23.055, "b": 3.957, "c": 12.231}, "sites": [["Y", "4c", 0.0251, 0.25, 0.1118], ["Y", "4c", 0.0992, 0.25, 0.8513], ["Y", "4c", 0.1712, 0.25, 0.507], ["Y", "4c", 0.2789, 0.25, 0.2333], ["Y", "4c", 0.3458, 0.25, 0.566], ["Y", "4c", 0.4291, 0.25, 0.1371], ["Y", "4c", 0.4475, 0.25, 0.8582], ["Te", "4c", 0.1433, 0.25, 0.2576], ["Te", "4c", 0.2313, 0.25, 0.9353]], "relaxed_in": "r²SCAN+rVV10", "starting_structure": "a calculated one from the Materials Project"}, "values": {"sites": {"Y1": {"Vzz_1e21_V_per_m2": 4.58, "asymmetry": 0.3}, "Y2": {"Vzz_1e21_V_per_m2": 3.45, "asymmetry": 0.92}, "Y3": {"Vzz_1e21_V_per_m2": null}, "Y4": {"Vzz_1e21_V_per_m2": 5.48, "asymmetry": 0.08}, "Y5": {"Vzz_1e21_V_per_m2": 2.7, "asymmetry": 0.7}, "Y6": {"Vzz_1e21_V_per_m2": null}, "Y7": {"Vzz_1e21_V_per_m2": null}, "Te1": {"Vzz_1e21_V_per_m2": -8.1, "asymmetry": 0.41, "Vzz_axis": "along b"}, "Te2": {"Vzz_1e21_V_per_m2": 9.39, "asymmetry": 0.25}}}, "ground_state": {"method": "r²SCAN+rVV10", "program": "dft", "energy_above_hull_meV_per_atom": 51, "magnetic_order": "ferrimagnetic", "kind_of_order_is_decided_in_this_method": false}, "notes_on_the_results": {"notes": ["In 10²¹ V/m², Vzz comes out as −1.86 (asymmetry 0.98) at Y3, +4.48 (asymmetry 0.04) at Y6 and +2.94 (asymmetry 0.70) at Y7. That isn't given as a value, since it changes much with the k-points.", "At Te1, a coarser mesh of k-points changes the gradient by 6%.", "By Löwdin's projections, Te1's p orbital along the axis of Vzz holds 1.55 electrons, and the two across it 1.50 each on average; Te2's p orbital along the axis of Vzz holds 1.48 electrons, and the two across it 1.52 each on average. These counts move charge from anions to cations, so they compare only between sites with like neighbours, and to about 0.03 electron. In our tests an imbalance of under 0.2 electron followed the gradient poorly.", "At Y1, Y2, Y4 and Y5, a coarser mesh of k-points may change the gradient by up to a quarter, or by 0.04 × 10²¹ V/m² where it is small.", "The gradients are those of the magnetic state, whose order, uneven filling of the orbitals or slight distortion can give a site a gradient or an asymmetry that the structure's symmetry forbids. Where it makes a site's atoms differ, the largest is given. Vzz runs from +4.33 to +4.58 at Y1, from +3.20 to +3.45 at Y2, from −1.86 to −1.16 at Y3, from −4.53 to +5.48 at Y4, from −1.53 to +2.70 at Y5 and from −2.54 to +2.94 at Y7.", "Where the asymmetry is near 1, Vzz's sign and axis say little.", "The remaining notes are on the crystal's structure and ground state.", "The magnetic order is undecided, since the lowest states are too close to rank with confidence.", "In its magnetic order, a distortion shifts atoms by up to 0.03 Å, which is averaged out in the structure that is given."]}, "run_times": {"this_property": ["r²SCAN+rVV10 single point with electric field gradients (36 atoms, 108 k-points, spin-polarised): 17 min on 16 vCPUs (AMD EPYC).", "r²SCAN+rVV10 single point with electric field gradients (36 atoms, 54 k-points, spin-polarised): 19 min on 32 vCPUs (AMD EPYC).", "r²SCAN+rVV10 single point with electric field gradients, with its SCF unconverged, 2 runs (36 atoms, 54 k-points, spin-polarised): 12 to 24 min each on 16 vCPUs (AMD EPYC).", "r²SCAN+rVV10 single point (36 atoms, 96 k-points, spin-polarised): 10 min on 16 vCPUs (AMD EPYC).", "Together these used 27 vCPU-hours."]}}